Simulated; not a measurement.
{"formula": "Ag4Si", "space_group": "P-42_1c", "property": "optical response and colour of a metal", "method": {"name": "r²SCAN", "program": "dft", "known_error": "In our tests on 21 metals, its reflectance near 633 nm missed the measured one by 4 percentage points in the median, but by 19 to 28 in copper, TiN and AuAl₂, and in an earlier test by 38 in VN."}, "notes": ["The spectrum is that of independent particles, without local fields or spin–orbit coupling. The free electrons' damping isn't calculated, but taken as 0.1 eV. The transitions between bands are smeared by 0.1 eV, and their lifetimes, which would smooth peaks and dips, are left out.", "A reflectance is a flat surface's at normal incidence, and the colour is that of its mirror reflection in daylight. They and ε are means over polarisations. The film is free-standing and has that mean ε, and the sunlight is AM1.5G. The sphere is far smaller than the wavelength, and a value for a range is a mean over photon energy.", "r²SCAN puts the filled d bands of Ag too high, so any transitions from them begin too low, in a true metal by some tenths of an eV.", "The lowest plasmon is taken as the first energy at which ε₁ rises through zero with an ε₂ under 2, or under 5 if that zero is sharp."], "values": {"unscreened_plasma_energy_of_free_electrons_eV": 1.62, "polarisation_of_plasmon_and_onset": "none, as they are those of the mean ε", "lowest_plasmon_eV": null, "interband_onset_eV": null, "reflectance_percent": {"450 nm": 63, "550 nm": 64, "633 nm": 63, "650 nm": 63}, "permittivity_at_633_nm": {"ε1": -0.34, "ε2": 36}, "interband_ε2": {"0.5 eV": 64, "0.75 eV": 24, "1 eV": 15, "1.25 eV": 16, "1.5 eV": 31, "2 eV": 34, "3 eV": 15, "5 eV": 4.0}, "plasmonic_quality_−ε1/ε2_at_633_nm": 0.01, "colour_CIELAB": {"L*": 84, "a*": -2, "b*": 0, "C*": 2}, "sunlight_absorbed_by_an_opaque_piece_percent": 41, "daylight_through_a_10_nm_film_percent": 13, "width_of_hyperbolic_range_eV": 0.0, "absorption_of_a_small_sphere_in_water_um2_per_um3": {"400 to 700 nm": 11, "700 to 1350 nm": 2.5}, "mean_interband_ε2_from_800_to_2500_nm": 24}, "structure": {"cell": {"a": 5.522, "c": 5.761}, "sites": [["Ag", "8e", 0.1536, 0.2484, 0.3401], ["Si", "2a", 0, 0, 0]], "relaxed_in": "r²SCAN", "starting_structure": "a calculated one from the Alexandria database"}, "ground_state": {"method": "r²SCAN", "program": "dft", "energy_above_hull_meV_per_atom": 107, "magnetic_order": "none"}, "notes_on_the_results": {"notes": ["The mean ε₁ first rises through zero at 0.11 eV, but with an ε₂ of 149 that is too damped to count as a plasmon. The mean ε has no plasmon up to 21 eV.", "Up to 8 eV, the mean ε₂ of the transitions between bands has a local peak of 48 at 1.7 eV. It is already over 1 at 0.3 eV, the lowest energy that is looked at, so no onset is given.", "At 633 nm, by axis, ε is 2.3 + 36i across c and −5.6 + 34i along c. Depending on the polarisation, it reflects 62% across c and 65% along c, a contrast of 3 points.", "The absorption of a small sphere of it in water has no strong, clear peak between 0.5 and 5 eV, but rises to 103 μm² per μm³ by 5 eV. The sphere's plasmon needs ε₁ near −3.5 and a small ε₂.", "From 1.76 eV to 2.07 eV, ε₁ is negative for one polarisation and positive for another, and that is the widest of several such stretches. But to count as hyperbolic it has to be larger in size than ε₂ in both, and no such range is 0.05 eV wide. Within that stretch it comes nearest at 1.86 eV, where ε is 5.1 + 39i across c and −5.0 + 41i along c."]}, "run_times": {"this_property": ["r²SCAN single point with independent-particle optics (10 atoms, 320 k-points, 80-point k-mesh for the optics, 134 bands, k·p interpolation between the k-points): 1.8 min on 4 vCPUs (Intel Xeon)."]}}